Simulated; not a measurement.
{"formula": "LiBa2Ge3", "space_group": "Fddd", "property": "spin–orbit splittings at the band edges", "method": {"name": "r²SCAN with spin–orbit coupling", "program": "dft", "known_error": "In our tests on 11 semiconductors with no atom heavier than tellurium, r²SCAN's split-off energies were typically 5% under the measured ones (in Carrier and Wei, arXiv:cond-mat/0403409), while its gaps are usually too narrow, and its spin splittings have had only one test against measurement (Sakano et al., arXiv:1205.3005)."}, "notes": ["The bands, and so the gap, were made self-consistent with spin–orbit coupling, with no atom moved.", "The crystal has an inversion, which with time reversal keeps every level twofold, so no band's spins are split.", "Coordinates of k are in the reciprocal axes of the conventional cell."], "caution": "The crystal's structure or ground state is in some doubt; see the notes after the results.", "values": {"r²SCAN_gap_without_the_coupling_eV": 0.18, "r²SCAN_gap_with_the_coupling_eV": 0.18, "valence_top_at": "near k = (0, 0, 0.33)", "conduction_bottom_at": "near k = (0.23, 0.06, 0.02)", "valence_spin_splitting_meV": 0, "valence_spin_splitting_coefficient_α_eV_Å": 0, "conduction_spin_splitting_meV": 0, "conduction_spin_splitting_coefficient_α_eV_Å": 0}, "structure": {"origin_choice": 2, "cell": {"a": 8.888, "b": 15.449, "c": 19.618}, "sites": [["Li", "16f", 0.125, 0.2928, 0.125], ["Ba", "16g", 0.125, 0.125, 0.0008], ["Ba", "16g", 0.125, 0.125, 0.5023], ["Ge", "16f", 0.125, 0.4622, 0.125], ["Ge", "32h", 0.119, 0.2938, 0.8791]], "relaxed_in": "r²SCAN", "starting_structure": "a calculated one from the Materials Project"}, "ground_state": {"method": "r²SCAN", "program": "dft", "energy_above_hull_meV_per_atom": 0, "magnetic_order": "none"}, "notes_on_the_results": {"notes": ["Without the coupling, neither edge is a threefold level that lies clear of the other bands, so no split-off energy is given.", "The remaining notes are on the crystal's structure and ground state.", "In r²SCAN, a gap as narrow as this crystal's is often half the real one, or less."]}, "run_times": {"this_property": ["r²SCAN+SOC single point with band energies (24 atoms, 3×3×3 k-mesh, with a search for the band edges over many further k-points): 29 s on 16 vCPUs (AMD EPYC)."]}}